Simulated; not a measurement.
{"formula": "ZnAl5S8", "space_group": "F-43m", "property": "relaxed structure and formation energy", "method": {"name": "r²SCAN", "program": "dft", "known_error": "On compounds other than oxides and halides in our tests, it missed measured formation enthalpies by 0.06 eV per atom and volumes by 1.6% on average. Its competing phases and elements may have used any of our builds. Put on one zero, their energies agreed within 0.13 meV per atom in nine of ten, but about one magnetic run in fifty ended in another state."}, "notes": ["A learned potential took the relaxation's first steps, and DFT finished it. No distortion of lower symmetry was looked for, except any that an order of spins or orbitals brings, so the crystal may be unstable against one.", "The hull is built from a list of measured and predicted phases of these elements, in the same method. Most of those were relaxed by a learned potential and then loosely by DFT, which in a few left the potential's cell as it was.", "The states at the Fermi level are averaged over about 0.1 eV.", "A label such as Al1 counts that element's sites, in the structure's order.", "The formation energy is relative to hcp Zn, fcc Al and orthorhombic S₈.", "Our list of phases has no other structure of this formula, so none was compared."], "values": {"formation_energy_eV_per_atom": -1.129, "energy_above_hull_meV_per_atom": 65, "cohesive_energy_eV_per_atom": 4.2, "band_gap_eV": 0.0, "states_at_fermi_level_per_eV_per_atom": 0.17, "unenhanced_sommerfeld_coefficient_mJ_per_K2_per_mol_of_atoms": 0.39, "density_g_per_cm3": 3.01, "volume_Å3_per_atom": 17.97, "magnetic_order": "none", "dimensions_of_bonding": 3, "is_polar": false, "nearest_neighbours_Å": {"Al–S": 2.3, "Zn–S": 2.32}, "neighbours": {"Zn": "4 S at 2.32 Å [ZnS₄ tetrahedron]", "Al1": "4 S at 2.30 Å [AlS₄ tetrahedron]", "Al2": "6 S (3 at 2.40 and 3 at 2.46 Å) [AlS₆ octahedron, angles 85 to 94°]", "S1": "4 Al (1 at 2.30 and 3 at 2.46 Å)", "S2": "1 Zn at 2.32 Å and 3 Al at 2.40 Å"}, "shortest_distances_of_other_pairs_Å": {"Al–Al": 3.47}, "lowest_mixture_of_other_formulas": [{"formula": "ZnAl2S4", "space_group": "Fd-3m", "share_of_atoms": 0.5, "formation_energy_eV_per_atom": -1.204, "structure_is_from": "the Materials Project"}, {"formula": "Al2S3", "space_group": "I4_1/amd", "share_of_atoms": 0.476, "formation_energy_eV_per_atom": -1.244, "structure_is_from": "the Materials Project"}, {"formula": "Al", "share_of_atoms": 0.024}], "energy_above_that_mixture_meV_per_atom": 65}, "structure": {"cell": {"a": 10.022}, "sites": [["Zn", "4a", 0, 0, 0], ["Al", "4c", 0.25, 0.25, 0.25], ["Al", "16e", 0.6275, 0.6275, 0.6275], ["S", "16e", 0.3827, 0.3827, 0.3827], ["S", "16e", 0.8665, 0.8665, 0.8665]], "relaxed_in": "r²SCAN", "before_relaxation": {"source": "a calculated one from the Alexandria database", "space_group": "F-43m", "cell": {"a": 10.085}, "sites": [["Zn", "4a", 0, 0, 0], ["Al", "4c", 0.25, 0.25, 0.25], ["Al", "16e", 0.6277, 0.6277, 0.6277], ["S", "16e", 0.3826, 0.3826, 0.3826], ["S", "16e", 0.8663, 0.8663, 0.8663]]}}, "notes_on_the_results": {"notes": ["Through its 4 S, Zn shares corners with 12 Al. Through its 4 S, Al1 shares corners with 12 Al (Al–S–Al 122°). Through its 6 S, Al2 shares edges with 6 Al, and corners with 3 Zn and 3 Al (Al–S–Al 122°).", "No lower state came from starting with parallel spins.", "Its Fermi level lies about 0.8 eV above a gap of about 2.7 eV, with 1 electron between them for every 14 atoms."]}, "run_times": {"relaxation_and_ground_state": ["The learned potential PET-MAD, first guess at the structure, which DFT may not use (14 atoms): 12 s on 4 vCPUs (AMD EPYC).", "r²SCAN single point, 5 runs (14 atoms): from 7 s (5×5×5 k-mesh, light settings) to 14 s (4×4×4 k-mesh, spin-polarised) on 4 vCPUs (AMD EPYC), summing to 52 s.", "r²SCAN relaxation, 2 runs (14 atoms, 3 steps): 7 s (6×6×6 k-mesh) and 7 s (7×7×7 k-mesh) on 16 vCPUs (AMD EPYC).", "r²SCAN single point with band energies (14 atoms, 6×6×6 k-mesh, bands at 45 k-points): 17 s on 4 vCPUs (AMD EPYC).", "Together these used 9.1 vCPU-minutes."]}}